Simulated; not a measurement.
{"formula": "Zr6RuIr5", "space_group": "P2/m", "property": "orbital make-up of the electronic states", "method": {"name": "r²SCAN, with Löwdin's projections of the states", "program": "our DFT code", "known_error": "In our tests on 61 crystals, our DFT code and VASP agreed within 0.05 eV on a centre and 1 point on a share nine times in ten, but another choice of orbitals often changes a share by 10 to 60% of itself, and typically moves a centre by 0.1 eV, or by 0.3 for an early metal's d and 0.7 for a metal's p."}, "notes": ["Our DFT code projects the states on free atoms' orbitals, made orthogonal by Löwdin's method, and our own script averages over energy, so counts and shares are approximate.", "A shell's centre is the mean energy of the middle 80% of its filled states, over all its element's atoms, and its marks are the means around their 10% and 90% points. Its count includes its share of the bonds, so a formally empty shell has one too.", "Energies are from the Fermi level, and states are counted down to −12 eV, or −17 for Zr 4d. A shell may have gaps between its marks, so its centre is a mean and needn't be a level. Weight in a distant band can pull a mark far out, and the centre too.", "Densities of states are of both spins, and are converged to about 5%, except beside narrow peaks and in dips. Those at the Fermi level are averaged over about 0.1 eV, so beside a steep edge they take in its tail.", "The rest of the states lies in shells that aren't named, such as most elements' outer s, or in no orbital, as between the atoms. Most metals' empty p shells aren't projected on, so their neighbours' counts and shares take in part of that weight.", "These states are calculated without spin–orbit coupling, which would split Ir 5d."], "values": {"filled_shells": {"Zr 4d": {"electrons_per_atom": 3.0, "centre_eV": -3.21, "lower_mark_eV": -5.3, "upper_mark_eV": -0.6}, "Ru 4d": {"electrons_per_atom": 7.4, "centre_eV": -2.62, "lower_mark_eV": -4.4, "upper_mark_eV": -1.4}, "Ir 5d": {"electrons_per_atom": 8.0, "centre_eV": -3.43, "lower_mark_eV": -4.9, "upper_mark_eV": -1.7}}, "states_at_the_fermi_level_per_eV_per_atom": 0.63, "mean_states_per_eV_per_atom_in_ranges_from_the_fermi_level": {"−1.5 to 0 eV": 0.47, "−0.3 to 0 eV": 0.57, "0 to 0.3 eV": 0.65, "0 to 1.5 eV": 0.98}, "shares_at_the_fermi_level_percent": {"Zr 4d": 49, "Ir 5d": 29, "Ru 4d": 7, "the rest": 16}, "states_at_the_fermi_level_per_eV_per_atom_of_its_element": {"Zr 4d": 0.61, "Ru 4d": 0.51, "Ir 5d": 0.44}}, "structure": {"cell": {"a": 4.775, "b": 6.259, "c": 7.389, "beta": 105.58}, "sites": [["Zr", "2i", 0, 0.2501, 0], ["Zr", "4o", 0.3592, 0.2499, 0.6613], ["Ru", "1d", 0.5, 0, 0], ["Ir", "1e", 0.5, 0.5, 0], ["Ir", "2m", 0.1147, 0, 0.3163], ["Ir", "2n", 0.1113, 0.5, 0.3174]], "relaxed_in": "r²SCAN", "starting_structure": "a calculated one from the Alexandria database"}, "ground_state": {"method": "r²SCAN", "program": "our DFT code", "energy_above_hull_meV_per_atom": 79, "magnetic_order": "none"}, "notes_on_the_results": {"notes": ["Within 1.5 eV of the Fermi level the density of states, per eV and atom and averaged over about 0.1 eV, is highest (1.22) at the upper end of that range. Within 1.5 eV of the Fermi level it is lowest (0.35) at −1.10 eV."]}, "run_times": {"this_property": ["Our DFT code, r²SCAN single point with density of states (12 atoms, 240 k-points, 1,386-point k-mesh for the density of states): 41 s on 16 vCPUs (AMD EPYC)."]}}